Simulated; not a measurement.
{"formula": "Ba2MgPd2Al", "space_group": "Ibam", "property": "plasma frequency and Fermi velocity", "method": {"name": "r²SCAN+rVV10", "program": "The DFT code and BoltzTraP2 26.3.1", "known_error": "In our tests on 28 metals, its plasma frequencies missed the measured ones by 13% in the median and were mostly too high, most of all in the magnets Fe and FeSn, at 1.7 and 2.6 times the measured."}, "notes": ["BoltzTraP2 interpolated the bands from 766 irreducible k-points. The sums over the Fermi surface are at 300 K, without spin–orbit coupling. The plasma frequency is Drude's, unscreened. All electrons are taken to have one mean free path λ, which isn't calculated. Correlations that make electrons heavier are left out."], "structure": {"cell": {"a": 6.104, "b": 17.418, "c": 6.22}, "sites": [["Ba", "8j", 0.2509, 0.1638, 0], ["Mg", "4a", 0, 0, 0.25], ["Pd", "8j", 0.2279, 0.4157, 0], ["Al", "4b", 0.5, 0, 0.25]], "relaxed_in": "r²SCAN+rVV10", "starting_structure": "a calculated one from the Alexandria database"}, "values": {"plasma_frequency_eV": 2.92, "rms_fermi_velocity_1e5_m_per_s": 3.66, "resistivity_times_mean_free_path_1e-16_ohm_m2": 23.6, "lowest_plasma_frequency_eV": 1.48, "highest_plasma_frequency_eV": 3.5, "resistivity_times_mean_free_path_along_best_axis_1e-16_ohm_m2": 16.9, "resistivity_times_mean_free_path_along_worst_axis_1e-16_ohm_m2": 68.2}, "ground_state": {"method": "r²SCAN+rVV10", "program": "dft", "energy_above_hull_meV_per_atom": 36, "magnetic_order": "none"}, "notes_on_the_results": {"notes": ["The plasma frequency is 3.50 eV along c, 3.33 along a and 1.48 along b, with a root mean square of 2.92. On their own k-mesh, these sums have 0.67 states per eV and atom at the Fermi level.", "The resistivity times λ is 16.9 × 10⁻¹⁶ Ω m² along c, 18.8 along a and 68.2 along b, with a harmonic mean of 23.6."]}, "run_times": {"this_property": ["r²SCAN+rVV10 single point with band energies, 7 runs (12 atoms, 147 k-points): from 11 s (bands at 48 k-points) to 46 s (bands at 766 k-points) on 16 vCPUs (AMD EPYC), summing to 3.5 min.", "BoltzTraP2, band interpolation and Boltzmann transport, 4 runs (12 atoms, 7 bands): from 3 s (48 irreducible k-points) to 7 s (766 irreducible k-points) on 4 vCPUs (AMD EPYC), summing to 17 s.", "Together these used 57 vCPU-minutes."]}}